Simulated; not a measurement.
{"formula": "ScCrCo2Sb2", "space_group": "Pmn2_1", "property": "magnetic moments under pressure", "method": {"name": "r²SCAN, from cells of slightly less and more volume with the shape and atoms relaxed, at 0 K", "program": "dft", "known_error": "In our tests of r²SCAN on three strongly magnetic metals, the net moment's fall with pressure was within 12% of the measured one in two of them, but three times too small in YFe₂, and in 29 crystals whose d ln m/d ln V was 1 or more, another meta-GGA found no magnetic order in half, and typically differed by a factor of two in the rest."}, "notes": ["The values leave out spin–orbit coupling.", "The remaining notes are on the crystal's structure and ground state.", "r²SCAN puts the magnetic metals Cr, Fe and Co too low in energy beside many of their compounds, so one that has been made can seem unstable, most of all where that element is among its competing phases.", "r²SCAN can give a metal moments that are too large, or that the real one lacks, and can choose the wrong order."], "values": {"log_moment_slope_with_log_volume": 2.21, "hydrostatic_bulk_modulus_GPa": 96.3}, "structure": {"cell": {"a": 4.24, "b": 8.435, "c": 5.965}, "sites": [["Sc", "2a", 0, 0.1244, 0], ["Cr", "2a", 0, 0.6238, 0.0202], ["Co", "2a", 0, 0.3841, 0.2655], ["Co", "2a", 0, 0.8587, 0.2395], ["Sb", "2a", 0, 0.1265, 0.4955], ["Sb", "2a", 0, 0.6224, 0.5194]], "relaxed_in": "r²SCAN", "starting_structure": "a calculated one from the Open Quantum Materials Database"}, "ground_state": {"method": "r²SCAN", "program": "dft", "energy_above_hull_meV_per_atom": 90, "magnetic_order": "ferrimagnetic"}, "notes_on_the_results": {"notes": ["With 2% less and more volume (steps of 0.02 in ln V), and the shape and atoms relaxed, in the same magnetic order, the pressure changes by +2.02 and −1.83 GPa, which is a bulk modulus of 96.3 GPa. Each 1% of volume changes a by 0.33%, b by 0.35% and c by 0.32%.", "The integral of the spin density's size, which is 0.95 μB per atom, changes by −4.47% when squeezed and by +4.35% when stretched, so d ln m/d ln V is 2.21. The net moment changes by −0.022 and +0.012 μB per formula unit."]}, "run_times": {"this_property": ["r²SCAN relaxation in a fixed cell, 6 runs (12 atoms, 420 k-points, spin-polarised): from 71 s to 2.9 min (both of those: 4 steps) on 16 vCPUs, summing to 11 min."]}}